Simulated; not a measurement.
{"formula": "Ga2Te5", "space_group": "Cmc2_1", "property": "point defect", "of": {"defect": "I on Te's site", "site": ["Te", "4a", 0, 0.1442, 0.5707]}, "method": {"name": "HSE06 supercell at one k-point, with the atoms held where r²SCAN+rVV10 left them after a search in PBEsol, and corrected for its size", "program": "VASP 6.6.1, with our DFT code for the band gap and the permittivities, and pydefect 0.10.1 for the correction"}, "notes": ["Only the nearest neighbours are listed, so longer bonds may be left out.", "The remaining notes are on the crystal's structure and ground state.", "Without spin–orbit coupling, a narrow gap in r²SCAN+rVV10 of a compound of Sb, Te, Hg or Tl can be too wide as well as too narrow."], "caution": "Some of these results are doubtful; see the notes after them.", "structure": {"cell": {"a": 4.163, "b": 16.073, "c": 13.551}, "sites": [["Ga", "4a", 0, 0.0042, 0], ["Ga", "4a", 0, 0.3868, 0.343], ["Te", "4a", 0, 0.014, 0.802], ["Te", "4a", 0, 0.1442, 0.5707], ["Te", "4a", 0, 0.239, 0.2692], ["Te", "4a", 0, 0.3083, 0.9193], ["Te", "4a", 0, 0.3969, 0.5416]], "relaxed_in": "r²SCAN+rVV10", "starting_structure": "a guess, made by putting other elements into another crystal's structure, and relaxing or resizing it with learned potentials"}, "values": {"host_band_gap_eV": 1.24, "stable_charges": [1, -1], "further_charges_may_be_stable": true, "transition_levels": [{"charges": "+1/-1", "above_valence_band_eV": 1.15, "below_conduction_band_eV": 0.09}]}, "ground_state": {"method": "r²SCAN+rVV10", "program": "our DFT code", "energy_above_hull_meV_per_atom": 8, "magnetic_order": "none"}, "notes_on_the_results": {"notes": ["Charges from +1 to −1 were calculated, in a supercell of 56 atoms whose images lie 10.2 Å apart. There, at one mean-value k-point, away from Γ, VASP relaxed 14 defect structures with PBEsol, and then, with r²SCAN+rVV10, the best at each charge that the defect held. A relaxation stops, often at its first step in the second functional, once it is predicted to gain under 4 meV more in the first or 8 meV in the second, and that gain is counted. One that runs out of steps may have up to 50 meV left. The size correction (after Kumagai and Oba) uses a static permittivity of 13 to 92 by axis. Of three sites it is on the one that is lowest at a charge of +1, by 0.05 and 0.41 eV in PBEsol. Its other charges were started only there, and on another site its levels may differ. Of the five sites that Te has, only three were calculated.", "VASP then ran HSE06 on three of the defect's structures and on the perfect cell, with the atoms held. Those are the states that were stable in r²SCAN or might become so, and the hybrid hasn't tested any other charge. The valence-band top is the perfect cell's highest level, moved by r²SCAN's step from its k-point to the true top, and the gap of 1.2 eV is HSE06's by our DFT code. These values leave out spin–orbit coupling, which narrows the ground state's gap by 0.06 eV.", "As the Fermi level rises through the gap, the defect's charge goes from +1 to −1. (+1/−1) lies 1.15 eV above the valence-band top and 0.09 eV below the conduction-band bottom. It takes more than one electron at once, but there the charge 0 lies 0.05 eV higher, so near that a negative U isn't shown.", "Counting from the valence-band top, the study from r²SCAN+rVV10's energies, in the same gap, has (+1/−1) at 1.04 eV.", "At a charge of +1, it has 1 Ga at 2.59 Å, where Te had 1 Ga at 2.57 Å and 2 Te at 3.02 Å (of which 2 Te are now 3.38 Å away). At a charge of −1, it has 1 Ga at 2.75 Å and 1 Te at 3.29 Å, where Te had 1 Ga at 2.57 Å and 2 Te at 3.02 Å (of which 1 Te is now 3.77 Å away), and lies 0.8 Å off the site, and one Ga atom has moved 0.8 Å off its site.", "At a charge of −1 the extra electrons spread widely from each of the search's usual starting structures that settled in PBEsol, whose conduction band lies too low. So four distorted starting structures were relaxed again at a k-point where that band lies 0.39 eV higher. The lowest structure that kept those electrons localised was relaxed in r²SCAN+rVV10 at the usual k-point, and kept them there too.", "The level (+1/−1) lies so near the conduction-band bottom that the charge −1 may not be stable.", "The remaining notes are on the crystal's structure and ground state.", "The crystal lies 8 meV per atom above another structure of this formula, one from the Materials Project in space group I4/m."], "on_the_method": {"known_error": "Twenty donors' levels were 0.13 eV from measured ones on average, but the eight deeper than 0.1 eV were 0.3 off and the worst 1.2."}}, "run_times": {"this_property": ["Our DFT code, r²SCAN single point, 2 runs (14 atoms): 18 s (24 k-points) and 36 s (96 k-points) on 4 vCPUs (AMD EPYC).", "Our DFT code, r²SCAN single point with band energies, 2 runs (14 atoms, 24 k-points): 16 s (bands at 34 k-points) and 19 s (bands at 52 k-points) on 16 vCPUs (AMD EPYC).", "Our DFT code, HSE06 single point with band energies (14 atoms, 40 k-points, bands at 5 k-points): 3.9 min on 32 vCPUs (AMD EPYC).", "Our DFT code, r²SCAN single point with band energies (14 atoms, 81 k-points, bands at 4 k-points): 33 s on 4 vCPUs (AMD EPYC).", "Our DFT code, r²SCAN DFPT Γ-point phonons, permittivity and Born charges with their ground state (14 atoms, 81 k-points, 144-point k-mesh for the density and further k-points of its own for the field's response): 4.2 min on 16 vCPUs (AMD EPYC).", "pydefect, finite-size charge corrections, 16 runs: 2 to 5 s each on 4 vCPUs, summing to 49 s.", "Its runs, timed or not, include those on the perfect crystal, and the semilocal search for the defect's structures."]}}